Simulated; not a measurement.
{"formula": "OsO4", "space_group": "C2/c", "property": "Mössbauer parameters", "of": {"nucleus": "189Os"}, "method": {"name": "r²SCAN+rVV10", "program": "dft", "known_error": "These runs use's own PAW data, which differ from the ground state's."}, "notes": ["The parameters are for atoms at rest. Velocities are for the γ ray of 36.2 keV. The coupling is eQVzz, for the ground level's tabulated quadrupole moment Q of +860 mb (Stone, IAEA, INDC(NDS)-0833, 2021).", "The isomer shift is against a source of ¹⁸⁹Ir, from the density at the nucleus by a straight line that is fitted to the measured shifts of 5 sites. So few sites, none of them in an alloy, make the known error itself unsure, and three of them are complex ions, which we calculated in salts of our own choice. We haven't compared this nucleus's calculated couplings with measured ones.", "Spin–orbit coupling is left out, which can move the gradients at and beside Os. In our tests it moved some heavy elements' by next to nothing, and Bi's in Bi₂Se₃ by over half.", "The remaining notes are on the crystal's structure and ground state.", "In a crystal of molecules, the gap in r²SCAN+rVV10 was typically 35 to 45% narrower than by G₀W₀ in our tests."], "structure": {"cell": {"a": 9.172, "b": 4.332, "c": 8.329, "beta": 116.58}, "sites": [["Os", "4e", 0, 0.2453, 0.25], ["O", "8f", 0.1186, 0.0182, 0.4267], ["O", "8f", 0.1199, 0.4722, 0.1921]], "relaxed_in": "r²SCAN+rVV10", "starting_structure": "a calculated one from the Materials Project"}, "values": {"sites": {"Os": {"isomer_shift_mm_per_s": -3.62, "quadrupole_coupling_mm_per_s": 0.41, "Vzz_1e21_V_per_m2": 0.57, "asymmetry": 0.04, "Vzz_axis": "at 46° to its shortest bond (to O)"}}}, "ground_state": {"method": "r²SCAN+rVV10", "program": "dft", "energy_above_hull_meV_per_atom": 0, "magnetic_order": "none"}, "notes_on_the_results": {"notes": ["By Löwdin's projections in the DFT code, Os's d orbitals hold 5.40 electrons, and dxy + dx²−y² − (dxz + dyz)/2 − dz² is 0.00, with z along the axis of Vzz. These counts move charge from anions to cations, so they compare only between sites with like neighbours, and to about 0.03 electron. A positive imbalance makes Vzz more positive, but uneven p orbitals, which aren't counted, often outweigh it."]}, "run_times": {"this_property": ["r²SCAN+rVV10 single point with electric field gradients (10 atoms, 288 k-points): 10 s on 4 vCPUs (Intel Xeon).", "r²SCAN+rVV10 single point (10 atoms, 288 k-points): 9 s on 16 vCPUs (Intel Xeon).", "Together these used 3.1 vCPU-minutes."]}}